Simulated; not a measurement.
{"formula": "Ba4TiP4", "space_group": "P4_2/nmc", "property": "refractive index and optical absorption", "method": {"name": "r²SCAN+rVV10 by independent particles, moved to HSE06's gap, without excitons, local fields, phonons or spin–orbit coupling", "program": "dft", "known_error": "In our tests on 54 crystals with direct gaps over 1.2 eV, it missed the refractive index measured below the gap by 3% on average, while Abbe numbers were about a quarter too high, and absorption near the edge was often only half the measured."}, "notes": ["The onsets share the error of HSE06's gap. In our tests on 150 semiconductors to which it gave 1 to 4 eV, HSE06 missed the measured gap by 0.3 eV on average, and was up to about 1 eV too narrow in ionic ones.", "Coordinates of k are in the reciprocal axes of the conventional cell."], "caution": "Some of these results are doubtful; see the notes after them.", "structure": {"origin_choice": 2, "cell": {"a": 9.15, "c": 6.826}, "sites": [["Ba", "8g", 0.25, 0.0245, 0.5806], ["Ti", "2a", 0.75, 0.25, 0.75], ["P", "8g", 0.25, 0.5318, 0.0547]], "relaxed_in": "r²SCAN+rVV10", "starting_structure": "a calculated one from the Alexandria database"}, "values": {"refractive_index_at_long_wavelengths": 2.87, "electronic_permittivity": 8.24, "refractive_index_at_589_nm": 3.35, "refractive_index_at_589_nm_by_polarisation": {"across c": 3.17, "along c": 3.7}, "birefringence_at_long_wavelengths": 0.086, "birefringence_at_589_nm": 0.532, "abbe_number": null, "onset_of_direct_absorption_at_1_per_μm_eV": 1.45, "onset_above_band_gap_eV": 0.13, "onset_of_direct_absorption_at_10_per_μm_eV": 1.89, "direct_absorption_at_589_nm_per_μm": 15, "efficiency_of_an_ideal_solar_cell_0.5_μm_thick_by_direct_absorption_percent": 28.8}, "ground_state": {"method": "r²SCAN+rVV10", "program": "dft", "energy_above_hull_meV_per_atom": 25, "magnetic_order": "none"}, "notes_on_the_results": {"notes": ["Every transition is moved up by 0.39 eV, which makes the least direct gap 1.37 eV, as in HSE06. The band gap in HSE06 is 1.31 eV, and without phonons nothing is absorbed between the two.", "The transition across r²SCAN+rVV10's least direct gap, at a point near k = (0, 0, 0.07), is weak: its Kane energy 2|p|²/m is 0.26 eV, as a mean over polarisations (0.40 across c and 0.00 along c). That is summed over the 2 transitions within about 0.03 eV of the lowest. The first transition at that point whose mean Kane energy is 1 eV or more lies 0.30 eV higher.", "Some polarisation reaches 1 per μm at 1.41 eV, and at 1.77 eV all of them do, a spread of 0.36 eV. By axis, it is first reached at 1.41 eV across c and 1.77 eV along c.", "Up to 8 eV, the mean ε₂, smoothed by 0.1 eV, has peaks of 8.3 at 3.0 eV, 7.5 at 5.3 eV and 6.5 at 6.3 eV.", "Light of 589 nm lies above the direct gap, so the index there is the real part of a complex one, which we haven't tested and which can change fast with the wavelength. The mean index doesn't rise from 656 nm to 486, where it is 3.70 and 3.18, so it has no Abbe number.", "Sunlight (AM1.5G) offers 35.6 mA/cm² above the band gap of 1.31 eV, of which a film 500 nm thick on a mirror, with no reflection at its front, absorbs 30.9 by direct transitions. With only the radiative loss of a perfect absorber with that gap, a film's efficiency would be 28.8%.", "Spin–orbit coupling, which is left out, narrows the band gap by 0.05 eV, and may move the onsets by as much.", "The remaining notes are on the crystal's structure and ground state.", "The crystal lies 25 meV per atom above another structure of this formula, a measured one (COD 1536172) in space group P-43n.", "At its size, the gap in r²SCAN+rVV10 is typically 20 to 40% too narrow, by our tests, and can be under half the real one."]}, "run_times": {"this_property": ["HSE06 single point with band energies (18 atoms, 36 k-points, bands at 8 k-points): 28 s on 32 vCPUs (AMD EPYC).", "r²SCAN+rVV10 single point with independent-particle optics (18 atoms, 54 k-points, 221 bands, k·p interpolation between the k-points): 1.7 min on 4 vCPUs (AMD EPYC).", "r²SCAN+rVV10 single point with independent-particle optics (18 atoms, 54 k-points, 1 k-point for the optics, 80 empty bands): 68 s on 4 vCPUs (AMD EPYC).", "Together these used 26 vCPU-minutes."]}}